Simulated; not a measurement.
{"property": "binding energies and charge levels of a defect pair", "host": "germanium", "formula": "Ge", "space_group": "Fd-3m", "defect": "As on a site of Ge next to B on a site of Ge", "symbol": "As_Ge–B_Ge", "method": "The defects' values and the gaps are calculated by DFT, and not measured. The main ones are the hybrid HSE06's, with r²SCAN's beside them where those were obtained. The program is the DFT code, a plane-wave PAW code, at 420 eV, with one mean-value k-point in each supercell. In every functional the cell is held at r²SCAN's lattice, and the host's sites and the distances between them are r²SCAN's. At each charge r²SCAN relaxed many starts in the small cell (sites, bonds made or broken, spins and random moves), and the best of those in the main cell. HSE06 then relaxed the best few at the charges that might be stable, with further starts where a carrier might settle on one atom. In the main cell the lowest states' energies add r²SCAN's change from that k-point to a 2×2×2 mesh. Charged cells have Kumagai and Oba's correction (Phys. Rev. B 89, 195205), by our own code, with the static permittivity. Band edges are the perfect crystal's in the same functional, a hybrid's from a coarse mesh plus r²SCAN's change to a fine one, and they aren't shifted to the measured gap. As a check of the size, r²SCAN's lowest structures were relaxed again in the large cell. There is no spin–orbit coupling, dispersion term or vibrational energy. Each run's spin is collinear and fixed. Open shells with no net spin were tried only on dangling bonds in a covalent crystal, or where some moments had turned over by themselves. Holes on separate anions were mostly tried only with parallel spins, so their net spin is undecided.", "known_error": "Against 60 measured levels of pairs, most of them in Si and none a deep one in an oxide, this method's HSE06 missed by 0.09 eV on average and by at most 0.42, so close levels or spins may be in the wrong order, and 14 of the 60 came out metastable or at or beyond a band's edge. Against 18 measured binding energies HSE06 missed by 0.21 eV on average and by at most 0.74, nearly always binding too strongly. Other functionals' values weren't checked against measurements. Levels in wide-gap oxides and nitrides are probably less sure, since they move with the share of exact exchange. The large cell moved about 95% of r²SCAN's levels and bindings by 0.09 eV or less, though it tends to move a layered host's further. Searching 61 defects again, with three times the random moves, found a lower state in HSE06 for 5 of them, by 0.2 to 0.5 eV, and at 7 of 183 stable charges.", "definitions": "The two parts are nearest neighbours of their kinds of site, and an interstitial lies beside its partner or on an atom beside it. A binding energy is the separate parts' energy less the pair's, so it's positive where they attract. At a fixed charge the parts share it in the cheapest way that their counted states allow, which may leave a hole (h⁺) or an electron (e⁻) to the crystal. At a given Fermi level each has its own stable charge, and electrons come and go at that level. A neutral defect is the lowest of its neutral state and its charged ones with their carriers given to the crystal, at the band's edge or self-trapped. Each charge has the lowest sites, shape and spin that were found for it, so a level may join states on unlike sites. Levels are thermodynamic. Stable charges, structures and unlabelled values are HSE06's. A level at or just beyond an edge is of a localised state, and may lie inside the real gap, above all where HSE06's is too narrow. Another functional's values are for the same charges, from its own valence band, and may lie outside its own gap. They're left out where no such state was obtained in it, or its lowest isn't counted. A state isn't counted if a carrier has over 30% of its weight spread on the far half of the atoms, so shallow, hydrogen-like levels are missing, and such a donor or acceptor shows as charged across the gap. Nor is one in which the host breaks down at an extreme charge, by joining its anions with more holes than the parts bring or by further atoms leaving their sites, though most that have a milder charge's shape do count, as do most pairs with v_O at +2. Such states weren't searched in full. A state's energy is its cell's less the perfect cell's, with its electrons exchanged at the valence band's top and no reservoir for its atoms. Its nearest atoms are in Å from its middle. An atom's moment is the spin in its share of the cell, which can be a neighbour's dangling bond's. A small v is a vacancy.", "notes_with_values_in_HSE06_unless_they_name_another_method": [], "band_gap_eV": {"HSE06": 0.75, "r2SCAN": 0.35}, "binding_energies": {"at_fixed_charge": [{"reaction": "As_Ge(+1) + B_Ge(-1) → As_Ge–B_Ge(0)", "binding_eV": {"HSE06": 0.23, "r2SCAN": 0.23, "r2SCAN_in_the_large_cell": 0.23}}], "by_fermi_level_in_HSE06": [{"fermi_level": "the valence band's top", "reaction": "As_Ge(+1) + B_Ge(-1) → As_Ge–B_Ge(0)", "binding_eV": {"HSE06": 0.23}}, {"fermi_level": "mid-gap", "reaction": "As_Ge(+1) + B_Ge(-1) → As_Ge–B_Ge(0)", "binding_eV": {"HSE06": 0.23}}, {"fermi_level": "the conduction band's bottom", "reaction": "As_Ge(+1) + B_Ge(-1) → As_Ge–B_Ge(0)", "binding_eV": {"HSE06": 0.23}}], "between_neutral_defects_in_HSE06": {"binding_eV": {"HSE06": 0.98}, "with_their_carriers_in_the_crystal": ["As_Ge(+1)", "B_Ge(-1)"]}, "further_apart_in_r2SCAN": {"charge": 0, "about": "Some pairings beyond nearest neighbours, on the nearest pair's kinds of site, each relaxed once at its spin, with no search. A negative energy means that it's bound more strongly.", "pairings": [{"sites_apart_Å": 4.01, "energy_above_the_nearest_pair_eV": {"r2SCAN": -0.01}}, {"sites_apart_Å": 4.71, "energy_above_the_nearest_pair_eV": {"r2SCAN": 0.02}}, {"sites_apart_Å": 5.68, "energy_above_the_nearest_pair_eV": {"r2SCAN": 0.06}}]}}, "stable_charges_in_HSE06": [0], "charge_transition_levels": [], "parts_alone": {"As_Ge": {"stable_charges_in_HSE06": [1], "charge_transition_levels": []}, "B_Ge": {"stable_charges_in_HSE06": [-1], "charge_transition_levels": []}}, "states": [{"method": "HSE06, with r²SCAN's change to the finer mesh in its energy", "charge": 0, "stable_for_fermi_levels_eV": [0.0, 0.75], "net_spin_μB": 0, "structure": "One As lies on a 4-fold site of Ge, with 1 B at 2.18 Å and 3 Ge at 2.52 Å. One B lies on a 4-fold site of Ge, with 3 Ge at 2.16 Å and 1 As at 2.18 Å. Those two atoms are 2.18 Å apart.", "energy_eV": {"HSE06": 3579.302}, "of_which_Kumagai_Oba_correction_eV": 0, "nearest_atoms": ["As 0.63 0.63 -0.63", "B -0.63 -0.63 0.63", "Ge -1.87 -1.87 -0.62", "Ge 0.62 -1.87 1.87", "Ge -1.87 0.62 1.87", "Ge -0.65 2.17 -2.17", "Ge 2.17 2.17 0.65", "Ge 2.17 -0.65 -2.17"]}], "search": {"charges_tried": [-2, -1, 0, 1, 2], "r2SCAN_relaxations_in_the_small_cell": 189, "r2SCAN_relaxations_in_the_main_cell": 13, "HSE06_relaxations": 1}, "host_crystal": {"lattice": "relaxed in r²SCAN", "primitive_cell_Å": ["0.0000 2.8377 -2.8377", "-2.8373 -2.8377 0.0000", "0.0000 2.8377 2.8377"], "atoms_Å": ["Ge -2.1280 0.7094 -2.1283", "Ge -0.7093 2.1283 2.1283"], "static_permittivity_in_r2SCAN_xx_yy_zz": [17.6, 17.6, 17.6], "supercells": {"small": {"atoms": 64, "nearest_image_Å": 11.3}, "main": {"atoms": 216, "nearest_image_Å": 17.0, "matrix": [[3, 6, 3], [3, 0, 3], [3, 0, -3]], "k_point": [0.23, -0.23, -0.25]}, "large": {"atoms": 440, "nearest_image_Å": 23.7}}}, "run_times": ["search of many r²SCAN relaxations, four at a time, in the small cell, 9 runs (64 atoms): 419 to 1,785 s each on 16 vCPUs (AMD EPYC).", "r²SCAN relaxation, in the main cell: 79 s on 32 vCPUs (AMD EPYC).", "r²SCAN relaxation, in the main cell, 16 runs: 6 to 13 s each on one H100.", "HSE06 band edges, in the primitive cell (2 atoms): 10 s on 32 vCPUs (AMD EPYC).", "r²SCAN band edges, in the primitive cell, 2 runs (2 atoms): 6 to 20 s each on 32 vCPUs (AMD EPYC).", "HSE06 relaxation, in the main cell, 2 runs: 16 to 19 s each on one H100.", "r²SCAN single point, in the main cell on 2×2×2 k-points: 239 s on 32 vCPUs (AMD EPYC).", "r²SCAN single point, in the main cell on 2×2×2 k-points, 9 runs: 10 to 20 s each on one H100.", "r²SCAN single point, in the main cell: 5 s on one H100.", "r²SCAN relaxation, in the large cell, 2 runs: 14 to 20 s each on one H100."]}